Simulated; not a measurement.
{"formula": "LaVO4", "space_group": "P2_1/c", "property": "relaxed structure and ground state", "method": {"name": "BEEF-vdW", "program": "VASP 6.6.1", "in_general": "The crystal is relaxed with density functional theory in VASP, a plane-wave PAW code, using BEEF-vdW, a nonlocal van der Waals functional that was trained on molecules, solids and surfaces, with spin. DFT starts from a learned potential's guess (PET-MAD or PET-OMat) where that lies near the starting structure, and from the starting structure too where the guess goes far. A few collinear magnetic orders are tried wherever a moment survives, and the relaxation keeps the starting symmetry unless such an order lowers it. All this is at 0 K, for perfectly ordered crystals, without zero-point energy, spin–orbit coupling or a Hubbard U. VASP gives the energies, forces and stresses, and our own optimiser moves the atoms and the cell, with the stress corrected for the finite cutoff."}, "values": {"volume_Å3_per_atom": 14.44, "density_g_per_cm3": 4.87, "formation_energy_eV_per_atom": -3.058, "band_gap_eV": 3.44, "least_direct_gap_eV": 3.51, "magnetic_order": "none"}, "structure": {"cell": {"a": 6.806, "b": 7.369, "c": 8.504, "beta": 125.67}, "sites": [["La", "4e", 0.1799, 0.1543, 0.2789], ["V", "4e", 0.3127, 0.6629, 0.1988], ["O", "4e", 0.115, 0.6562, 0.6139], ["O", "4e", 0.1773, 0.0023, 0.7518], ["O", "4e", 0.3451, 0.6019, 0.0212], ["O", "4e", 0.3935, 0.2168, 0.1175]], "relaxed_in": "BEEF-vdW", "starting_structure": "a measured one from the Crystallography Open Database", "before_relaxation": {"space_group": "P2_1/c", "cell": {"a": 6.725, "b": 7.283, "c": 8.399, "beta": 125.8}, "sites": [["La", "4e", 0.1726, 0.1572, 0.2762], ["V", "4e", 0.3143, 0.6648, 0.1992], ["O", "4e", 0.1102, 0.6564, 0.6143], ["O", "4e", 0.1829, 0.0021, 0.7554], ["O", "4e", 0.3413, 0.605, 0.0171], ["O", "4e", 0.3902, 0.2205, 0.1179]]}}, "measured": ["Measured at an unlisted temperature: a = 6.725 Å, b = 7.283 Å, c = 8.399 Å and β = 125.80° (Journal of Applied Crystallography, 2010; COD 2300278). The relaxed volume is 3.9% larger. In the measured cell, the relaxed fractional coordinates put every atom within 0.05 Å of its measured place."], "notes_on_the_results": {"notes": ["Relaxed LaVO₄: space group P2_1/c, 24 atoms in the primitive cell, 14.44 Å³ per atom, 4.87 g/cm³", "Neighbours: La has 9 O at 2.52 to 2.99 Å [1 more O at 3.45 Å]. V has 4 O at 1.71 to 1.74 Å [VO₄ tetrahedron, angles 101 to 116°]. O1 has 1 V at 1.73 Å and 3 La (1 at 2.58, 1 at 2.71 and 1 at 2.99 Å). O2 has 1 V at 1.74 Å and 2 La at 2.54 and 2.56 Å. O3 has 1 V at 1.71 Å and 2 La at 2.52 and 2.66 Å. O4 has 1 V at 1.72 Å and 2 La at 2.54 and 2.56 Å. The shortest La–V distance is 3.35 Å.", "Formation energy: −3.058 eV per atom, from double hcp La (space group P6_3/mmc), bcc V (space group Im-3m) and O₂ molecules.", "Magnetism: no moments survive from a start with parallel spins.", "Band gap (BEEF-vdW): 3.44 eV, indirect, from the zone-boundary point k = (0.5, 0, 0) to a point near k = (0.49, 0.37, 0.01). The least direct gap is 3.51 eV, at a point near k = (0.32, 0.01, −0.67). Here k is in the reciprocal axes of the conventional cell."]}, "run_times": {"this_calculation": ["The learned potential PET-OMat, first guess at the structure, which DFT may not use (24 atoms): 13 s on 4 vCPUs (AMD EPYC).", "VASP, BEEF-vdW single point, 2 runs (24 atoms): 2.6 min (16 k-points, spin-polarised, light settings) and 7.5 min (60 k-points) on 32 vCPUs.", "The learned potential PET-OMat, finite-difference Hessian to precondition DFT's relaxation (24 atoms): 11 s on 4 vCPUs (Intel Xeon).", "VASP, BEEF-vdW relaxation (24 atoms, 16 k-points, 6 steps): 12 min on 32 vCPUs (AMD EPYC).", "VASP, BEEF-vdW single point with band energies (24 atoms, 30 k-points, bands at 147 k-points): 15 min on 32 vCPUs (Intel Xeon).", "Together these used 20 vCPU-hours."]}}